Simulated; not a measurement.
{"formula": "NbCo3", "space_group": "P6_3mc", "property": "relaxed structure and ground state", "method": {"name": "B3LYP", "program": "dft", "in_general": "The crystal is relaxed with density functional theory in a plane-wave PAW code, using B3LYP, a hybrid functional that was fitted to molecules, with a fifth of exact exchange, with spin. DFT starts from a learned potential's guess (PET-MAD or PET-OMat) where that lies near the starting structure, and from the starting structure too where the guess goes far. A few collinear magnetic orders are tried wherever a moment survives, and the relaxation keeps the starting symmetry unless such an order lowers it. All this is at 0 K, for perfectly ordered crystals, without zero-point energy, spin–orbit coupling, a Hubbard U or long-range dispersion forces. Here r²SCAN relaxes each crystal first and searches its magnetic orders. B3LYP then relaxes it again on a coarser k-mesh, and its energy is corrected to the usual mesh by the change that r²SCAN shows between the two. In HSE06, where we tested it, that leaves an error of about 2 meV per atom in an insulator, and up to 20 in a metal. Where both functionals give a crystal no moments and a gap of over 0.15 eV, and r²SCAN shows that the coarser mesh displaces its structure, that is corrected in the same way.", "caveats": ["In a magnetic alloy or element, B3LYP has several states of the d orbitals, and one of lower symmetry may lie below this one. In our tests in HSE06 one did in four of eight such metals, by 0.04 to 0.21 eV per atom.", "The hcp Co that was compared keeps the crystal's symmetry. In our tests in HSE06, a state of its d orbitals with lower symmetry lay up to 0.11 eV per atom below that, though still above fcc Co.", "The real crystal is a Laves phase of the MgNi₂ type, with Co on a quarter of the Nb sites. This is an ordered model of it."]}, "notes": ["In a magnetic alloy or element, B3LYP has several states of the d orbitals, and one of lower symmetry may lie below this one. In our tests in HSE06 one did in four of eight such metals, by 0.04 to 0.21 eV per atom.", "B3LYP began from r²SCAN's result, and ran on a coarser k-mesh. Its energy is corrected to the usual mesh by the change that r²SCAN shows between the two, which in a metal leaves it uncertain by 5 to 20 meV per atom.", "The hcp Co that was compared keeps the crystal's symmetry. In our tests in HSE06, a state of its d orbitals with lower symmetry lay up to 0.11 eV per atom below that, though still above fcc Co."], "structure": {"cell": {"a": 4.825, "c": 15.816}, "sites": [["Nb", "2a", 0, 0, 0], ["Nb", "2a", 0, 0, 0.1958], ["Nb", "2b", "1/3", "2/3", 0.2657], ["Co", "2b", "1/3", "2/3", 0.446], ["Co", "2b", "1/3", "2/3", 0.7245], ["Co", "2b", "1/3", "2/3", 0.9791], ["Co", "6c", 0.1669, 0.8331, 0.8533], ["Co", "6c", 0.4989, 0.5011, 0.5998]], "relaxed_in": "B3LYP", "starting_structure": "a calculated one from the Materials Project", "before_relaxation": {"space_group": "P6_3mc", "cell": {"a": 4.72, "c": 15.472}, "sites": [["Nb", "2a", 0, 0, 0], ["Nb", "2a", 0, 0, 0.19], ["Nb", "2b", "1/3", "2/3", 0.2693], ["Co", "2b", "1/3", "2/3", 0.4484], ["Co", "2b", "1/3", "2/3", 0.7239], ["Co", "2b", "1/3", "2/3", 0.9725], ["Co", "6c", 0.1648, 0.8352, 0.8505], ["Co", "6c", 0.4997, 0.5003, 0.5988]]}}, "values": {"volume_Å3_per_atom": 13.29, "density_g_per_cm3": 8.43, "formation_energy_eV_per_atom": 0.031, "band_gap_eV": 0.0, "magnetic_order": "ferrimagnetic", "net_spin_moment_μB_per_formula_unit": 5.0, "largest_atomic_spin_moment_μB": 1.99}, "notes_on_the_results": {"notes": ["Relaxed NbCo₃: space group P6_3mc, 24 atoms in the primitive cell, 13.29 Å³ per atom, 8.43 g/cm³", "Neighbours: Nb1 has 15 Co at 2.71 to 2.91 Å and 1 Nb at 3.10 Å. Nb2 has 12 Co (3 at 2.82 and 9 at 2.85 Å) and 4 Nb (3 at 3.00 and 1 at 3.10 Å). Nb3 has 13 Co at 2.78 to 2.98 Å and 3 Nb at 3.00 Å. Co1 has 12 Co (3 at 2.80, 6 at 2.82 and 3 at 2.83 Å) and 4 Nb (1 at 2.85 and 3 at 2.91 Å). Co2 has 6 Co (3 at 2.41 and 3 at 2.47 Å) and 6 Nb (3 at 2.82 and 3 at 2.86 Å) [icosahedron]. Co3 has 9 Co (3 at 2.37, 3 at 2.43 and 3 at 2.83 Å) and 3 Nb at 2.81 Å [icosahedron]. Co4 has 8 Co (6 at 2.41 to 2.47 and 2 at 2.82 Å) and 4 Nb (1 at 2.71, 2 at 2.78 and 1 at 2.85 Å) [icosahedron]. Co5 has 7 Co (6 at 2.37 to 2.43 and 1 at 2.80 Å) and 5 Nb (2 at 2.85, 2 at 2.88 and 1 at 2.98 Å) [icosahedron].", "Formation energy: 0.031 eV per atom, from bcc Nb (space group Im-3m) and ferromagnetic fcc Co (space group Fm-3m; B3LYP puts this form 191 meV per atom lower than hcp Co).", "Magnetism: ferrimagnetic, with a net moment of 5.00 μB per formula unit (μ₀M = 1.096 T). The moments within atomic spheres, whose radii are about 0.4 of each atom's shortest bond and so grow with it, are Nb1 −0.52, Nb2 0.26, Nb3 −0.16, Co1 1.81, Co2 1.99, Co3 1.91, Co4 1.91, Co5 1.83 μB. This order is the lowest that a search in r²SCAN found from 31 collinear starts. In r²SCAN itself, the best order with opposed spins lies 10.7 meV per Co above parallel spins.", "r²SCAN had relaxed the crystal to 12.56 Å³ per atom.", "Band gap (B3LYP): none, so it is a metal."]}, "run_times": {"this_calculation": ["The learned potential PET-OMat, first guess at the structure, which DFT may not use (24 atoms): 7 s on 4 vCPUs (Intel Xeon).", "r²SCAN single point (24 atoms, 50 k-points, spin-polarised): 5.2 min on 4 vCPUs (Intel Xeon).", "r²SCAN single point, 12 runs (24 atoms, 192 k-points, spin-polarised, light settings): 46 s to 8.9 min each on 16 vCPUs, summing to 62 min.", "r²SCAN single point, 2 runs (spin-polarised, light settings): 8.1 min (24 atoms, 192 k-points) and 48 min (48 atoms, 128 k-points) on 32 vCPUs (Intel Xeon).", "r²SCAN relaxation, 5 runs (spin-polarised): from 58 s (24 atoms, 192 k-points, 7 steps) to 2.2 min (48 atoms, 128 k-points, 6 steps) on 16 vCPUs (AMD EPYC), summing to 6.6 min.", "r²SCAN single point, 2 runs (24 atoms): 53 s (32 k-points, spin-polarised) and 57 s (192 k-points, light settings) on 4 vCPUs (Intel Xeon).", "r²SCAN single point, 21 runs (spin-polarised): from 19 s (24 atoms, 192 k-points, light settings) to 2.5 min (24 atoms, 484 k-points) on 16 vCPUs, summing to 16 min.", "r²SCAN single point, with its SCF unconverged, 2 runs (spin-polarised, light settings): 8.6 min (24 atoms, 192 k-points) and 9.2 min (48 atoms, 128 k-points) on 16 vCPUs (AMD EPYC).", "B3LYP single point, 2 runs (24 atoms, 32 k-points, spin-polarised): 20 to 31 min each on 32 vCPUs (AMD EPYC).", "B3LYP single point, with its SCF unconverged, 4 runs (48 atoms, 16 k-points, spin-polarised): 8.4 to 25 min each on 32 vCPUs, summing to 52 min.", "B3LYP relaxation (24 atoms, 32 k-points, spin-polarised, 6 steps): 50 min on 32 vCPUs (AMD EPYC).", "Together these used 139 vCPU-hours."]}}